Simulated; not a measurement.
{"material": "amorphous Si₃N₄ on InGaAs₂", "family": "amorphous insulators on silicon, germanium and other cubic channels", "design": {"channel": "InGaAs2", "host": "Si", "guest": "Si", "share": 0.4, "nitrogen": 1}, "what": "band alignment of amorphous Si₃N₄ and InGaAs₂(001), as the mean of 10 stacks", "method": "A stack is periodic, with two abrupt interfaces on InGaAs₂(001), and has no native oxide, interlayer, hydrogen or fixed charge. Both of the channel's faces end in Ga and In. The insulator has just enough extra anions to take the electrons of the faces' cut bonds. The channel is an unstrained, ordered cell of eight atoms, and not a random alloy. The insulator was melted and quenched between the faces by the learned potential PET-MAD, with every mass set to 25 u, under restraints that keep the channel whole, its back bonds free of anions, the anions apart and the film unpolarised. Then r²SCAN relaxed it for up to about eight steps at one k-point, with the channel's inner planes held, and lined up the two sides by the potentials at their atoms. The insulator's edges are medians over 4 cells of the glass alone, which PET-MAD quenched and r²SCAN relaxed. They are from PBE0 with 1/ε∞ of exact exchange, in one snapshot of PET-MAD's zero-point and 300 K vibrations. The channel's edges are HSE06's at r²SCAN's lattice, with the valence edge raised as spin–orbit coupling raises r²SCAN's. The code is our DFT code, but for the channel's lattice and spin–orbit shift and the glass's ε∞, which are VASP's. The optical permittivity is from r²SCAN in VASP.", "check_against_measurements": {"summary": "This method failed its check, against internal photoemission from one group on 12 channels and photoemission from seven groups on silicon. Between channels, a change in the insulator's conduction edge over the channel's valence edge was 0.68 eV off (root mean square), where 0.5 was allowed and predicting no change gives 0.70. A change of insulator was 0.69 eV off for electrons, against 0.64, and 0.87 for holes, against 0.92. Without silica, both were about twice as far off as predicting no change. Against internal photoemission, the conduction edges of insulators other than silica lay 0.5 eV too low on silicon, on average, and 0.5 eV too high on germanium. Barriers for holes were 0.7 eV too high on average, and Al₂O₃'s and HfO₂'s on silicon 0.9 to 2.3 eV too high. Nine of the alloy channels weren't compared, SiGe among them. The channel's gap, which the barrier for electrons subtracts, is unchecked, as are the density, the permittivity and the bonds.", "properties": {}}, "caveats": ["The potential feels no long-range field, and it sets where the ions near the interface end up, and so the interface's dipole. Melting eight pairs again in r²SCAN moved their mean barriers by up to 0.7 eV, and the standard errors leave that out.", "A stack has a gap if r²SCAN gives it over 0.3 eV at its one k-point. The others are averaged in, and the mean is unsound if they are the majority.", "By our own rule, a cell is partly crystallised if its cations' strongest Bragg peak is over half a perfect crystal's. Glassy ones have 0.15 to 0.4 of it, and some lie between.", "The hybrid's gaps of these glasses can miss those of real films by about 2 eV either way. Silica's is 9.9 eV against a measured 8.9 (Afanas'ev and Stesmans, 2000)."], "percent_of_stacks_with_a_gap": 40.0, "channel_gap_ev": 0.52, "values": {"electron_barrier_ev": null, "hole_barrier_ev": null, "insulator_gap_ev": 4.655, "density_g_cm3": 2.773, "optical_permittivity": 3.871}, "standard_errors_of_sampling": {"electron_barrier_ev": 0.166, "hole_barrier_ev": 0.13, "insulator_gap_ev": 0.161, "density_g_cm3": 0.028, "optical_permittivity": 0.023}, "standard_deviation_between_stacks_ev": 0.312, "with_the_glass_edges_from": {"r2scan": {"electron_barrier_ev": null, "hole_barrier_ev": null}, "hse06": {"electron_barrier_ev": null, "hole_barrier_ev": null}, "dielectric_dependent_pbe0_at_rest": {"electron_barrier_ev": null, "hole_barrier_ev": null}}, "partly_crystallised_but_counted_with_the_rest": {"stacks": "0 of 10", "cells_of_the_glass": "0 of 4"}, "definitions": "The barrier for holes is the channel's valence edge less the insulator's, and that for electrons is the insulator's conduction edge less the channel's. By our own rule, the glass's valence edge passes over one filled level for every 20 anions, which in oxides usually puts it 0.2 to 0.7 eV under the highest, and with nitrogen can put it further. Its conduction edge passes over up to as many empty levels that are spread over fewer than ten atoms.", "notes_on_the_results": {"why_null": "Most of this design's stacks have no gap, so charge can cross their interfaces and pin the line-up. The mean barriers are left null, as are those of each stack with no gap."}, "run_times": ["r²SCAN and HSE06 on the channel's crystal in our DFT code (8 atoms): 279 s on 16 vCPUs (AMD EPYC).", "melt, quench and vibrations of the glass with PET-MAD, 6 runs (133 atoms): 1,193 to 2,616 s each on 4 vCPUs (AMD EPYC, Intel Xeon).", "r²SCAN relaxation of the glass in our DFT code, 4 runs (133 atoms): 79 to 290 s each on 16 vCPUs (AMD EPYC, Intel Xeon).", "levels of the glass in our DFT code, once with HSE06 and twice with dielectric-dependent PBE0, 4 runs (133 atoms): 159 to 554 s each on 16 vCPUs (AMD EPYC).", "r²SCAN relaxation of the glass in our DFT code, with no result, 2 runs: 426 to 489 s each on 16 vCPUs (AMD EPYC, Intel Xeon).", "melt and quench of the insulator on the channel with PET-MAD, 10 runs (285 atoms): 1,355 to 1,627 s each on 16 vCPUs (AMD EPYC).", "r²SCAN relaxation of the stack in our DFT code, 10 runs (285 atoms): 301 to 610 s each on 16 vCPUs (AMD EPYC, Intel Xeon)."]}